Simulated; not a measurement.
{"formula": "ZrNiCuGa", "space_group": "F-43m", "property": "relaxed structure and formation energy", "method": {"name": "r²SCAN", "program": "dft", "known_error": "On alloys and other crystals with few anions or none in our tests, it missed measured formation enthalpies by 0.05 eV per atom and volumes by 1.5% on average. Its competing phases and elements may have used any of our builds. Put on one zero, their energies agreed within 0.13 meV per atom in nine of ten, but about one magnetic run in fifty ended in another state."}, "notes": ["A learned potential took the relaxation's first steps, and DFT finished it. No distortion of lower symmetry was looked for, except any that an order of spins or orbitals brings, so the crystal may be unstable against one.", "The hull is built from a list of measured and predicted phases of these elements, in the same method. Most of those were relaxed by a learned potential and then loosely by DFT, which in a few left the potential's cell as it was.", "In our tests the cohesive energies of 22 transition metals missed by 0.4 eV per atom on average, and a compound carries its elements' errors in proportion.", "The states at the Fermi level are averaged over about 0.1 eV.", "Our list of phases has no other structure of this formula, so none was compared."], "values": {"formation_energy_eV_per_atom": -0.454, "energy_above_hull_meV_per_atom": 64, "cohesive_energy_eV_per_atom": 4.72, "band_gap_eV": 0.0, "states_at_fermi_level_per_eV_per_atom": 0.36, "unenhanced_sommerfeld_coefficient_mJ_per_K2_per_mol_of_atoms": 0.84, "density_g_per_cm3": 8.22, "volume_Å3_per_atom": 14.3, "magnetic_order": "none", "dimensions_of_bonding": 3, "is_polar": false, "nearest_neighbours_Å": {"Ni–Ga": 2.65, "Zr–Cu": 2.65, "Zr–Ni": 2.65}, "neighbours": {"Zr": "4 Ni at 2.65 Å, 4 Cu at 2.65 Å and 6 Ga at 3.06 Å", "Ni": "4 Ga at 2.65 Å, 4 Zr at 2.65 Å and 6 Cu at 3.06 Å", "Cu": "4 Zr at 2.65 Å, 4 Ga at 2.65 Å and 6 Ni at 3.06 Å", "Ga": "4 Ni at 2.65 Å, 4 Cu at 2.65 Å and 6 Zr at 3.06 Å"}, "lowest_mixture_of_other_formulas": [{"formula": "ZrNiGa", "space_group": "P-62m", "share_of_atoms": 0.75, "formation_energy_eV_per_atom": -0.691, "structure_is_from": "the Materials Project"}, {"formula": "Cu", "share_of_atoms": 0.25}], "energy_above_that_mixture_meV_per_atom": 64}, "structure": {"cell": {"a": 6.116}, "sites": [["Zr", "4a", 0, 0, 0], ["Ni", "4c", 0.25, 0.25, 0.25], ["Cu", "4d", 0.75, 0.75, 0.75], ["Ga", "4b", 0.5, 0.5, 0.5]], "relaxed_in": "r²SCAN", "before_relaxation": {"source": "a calculated one from the Open Quantum Materials Database", "space_group": "F-43m", "cell": {"a": 6.171}, "sites": [["Zr", "4a", 0, 0, 0], ["Ni", "4c", 0.25, 0.25, 0.25], ["Cu", "4d", 0.75, 0.75, 0.75], ["Ga", "4b", 0.5, 0.5, 0.5]]}}, "notes_on_the_results": {"notes": ["The formation energy is relative to ω-Zr (lower in r²SCAN than its usual form), ferromagnetic fcc Ni, fcc Cu and α-Ga.", "No lower state came from starting with parallel or opposed spins."]}, "run_times": {"relaxation_and_ground_state": ["The learned potential PET-OMat, first guess at the structure, which DFT may not use (4 atoms): 10 s on 4 vCPUs (AMD EPYC).", "r²SCAN single point, 7 runs: from 6 s (4 atoms, 8×8×8 k-mesh, light settings) to 25 s (8 atoms, 256 k-points, spin-polarised, light settings) on 4 vCPUs (Intel Xeon), summing to 1.9 min.", "r²SCAN relaxation, 2 runs (4 atoms, 4 steps): 12 s (9×9×9 k-mesh) and 31 s (15×15×15 k-mesh) on 4 vCPUs (Intel Xeon).", "r²SCAN single point with band energies (4 atoms, 9×9×9 k-mesh, bands at 132 k-points): 26 s on 4 vCPUs (Intel Xeon).", "Together these used 13 vCPU-minutes."]}}